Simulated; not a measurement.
{"formula": "SrScPt2In", "space_group": "I-4m2", "property": "optical response and colour of a metal", "method": {"name": "r²SCAN", "program": "dft", "known_error": "In our tests on 21 metals, its reflectance near 633 nm missed the measured one by 4 percentage points in the median, but by 19 to 28 in copper, TiN and AuAl₂, and in an earlier test by 38 in VN."}, "notes": ["The spectrum is that of independent particles, without local fields or spin–orbit coupling. The free electrons' damping isn't calculated, but taken as 0.1 eV. The transitions between bands are smeared by 0.1 eV, and their lifetimes, which would smooth peaks and dips, are left out.", "A reflectance is a flat surface's at normal incidence, and the colour is that of its mirror reflection in daylight. They and ε are means over polarisations. The film is free-standing and has that mean ε, and the sunlight is AM1.5G. The sphere is far smaller than the wavelength, and a value for a range is a mean over photon energy. The dip is the lowest clear local minimum from 390 to 750 nm, and its place is only rough.", "The lowest plasmon is taken as the first energy at which ε₁ rises through zero with an ε₂ under 2, or under 5 if that zero is sharp. The strongest peak of energy loss can lie far higher. Over 8 eV ε₁ often grazes zero, so the plasmon can be many eV wide, and another zero could have counted. Its energy hasn't been tested against measurement."], "values": {"unscreened_plasma_energy_of_free_electrons_eV": 4.02, "polarisation_of_plasmon_and_onset": "none, as they are those of the mean ε", "lowest_plasmon_eV": 11.95, "interband_onset_eV": null, "reflectance_percent": {"450 nm": 41, "550 nm": 45, "633 nm": 45, "650 nm": 44}, "permittivity_at_633_nm": {"ε1": 1.4, "ε2": 14}, "dip_in_reflectance": {"wavelength_nm": 500, "reflectance_percent": 35}, "interband_ε2": {"0.5 eV": 41, "0.75 eV": 23, "1 eV": 21, "1.25 eV": 21, "1.5 eV": 14, "2 eV": 14, "3 eV": 12, "5 eV": 6.3}, "colour_CIELAB": {"L*": 72, "a*": 5, "b*": 5, "C*": 7}, "sunlight_absorbed_by_an_opaque_piece_percent": 48, "daylight_through_a_10_nm_film_percent": 37, "width_of_hyperbolic_range_eV": 0.0, "absorption_of_a_small_sphere_in_water_um2_per_um3": {"400 to 700 nm": 18, "700 to 1350 nm": 9.0}, "mean_interband_ε2_from_800_to_2500_nm": 22}, "structure": {"cell": {"a": 4.358, "c": 12.034}, "sites": [["Sr", "2a", 0, 0, 0], ["Sc", "2c", 0, 0.5, 0.25], ["Pt", "4e", 0, 0, 0.39], ["In", "2d", 0, 0.5, 0.75]], "relaxed_in": "r²SCAN", "starting_structure": "a calculated one from the Alexandria database"}, "ground_state": {"method": "r²SCAN", "program": "dft", "energy_above_hull_meV_per_atom": 59, "magnetic_order": "none"}, "notes_on_the_results": {"notes": ["The free electrons' plasma energy is 4.02 eV (4.0 across c and 4.1 along c). The mean ε₁ first rises through zero at 1.71 eV, but with an ε₂ of 12 that is too damped to count as a plasmon. The lowest zero that is sharp, or has little loss, is the plasmon at 11.95 eV. By axis, the lowest plasmons are: none under 8 eV (a zero at 1.58 eV is too damped) across c and 7.83 eV (a zero at 0.96 eV is too damped) along c.", "Up to 8 eV, the mean ε₂ of the transitions between bands has a local peak of 13 at 3.1 eV. It is already over 1 at 0.3 eV, the lowest energy that is looked at, so no onset is given. A clear window, in which it stays under 1 just above the plasmon, is looked for only where the plasmon lies under 5 eV.", "At 633 nm, by axis, ε is 4.3 + 11i across c and −4.4 + 19i along c. Depending on the polarisation, it reflects 39% across c and 58% along c, a contrast of 19 points.", "Between 0.5 and 5 eV, a small sphere of it in water absorbs with its most prominent peak at 2.32 eV, where its cross-section for each volume is 23 μm² per μm³ and ε is 0.56 + 8.6i for the polarisation that absorbs most. By 5 eV that cross-section has risen further, to 69. The sphere's plasmon needs ε₁ near −3.5 and a small ε₂.", "From 3.02 eV to 4.74 eV, ε₁ is negative for one polarisation and positive for another, and that is the widest of several such stretches. But to count as hyperbolic it has to be larger in size than ε₂ in both, and no such range is 0.05 eV wide. Within that stretch it comes nearest at 3.16 eV, where ε is 3.3 + 11i across c and −5.6 + 18i along c."]}, "run_times": {"this_property": ["r²SCAN single point with independent-particle optics (5 atoms, 512 k-points, 90 bands, k·p interpolation between the k-points): 88 s on 4 vCPUs (Intel Xeon)."]}}